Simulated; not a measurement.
{"title": "A matched pair for the selective deposition of Ru: Ru(EtCp)₂, with pyridine as the inhibitor, on Mo(110) and on SiOCH", "precursor": "Ru(EtCp)₂ [bis(ethylcyclopentadienyl)ruthenium]", "inhibitor": "pyridine", "co-reactant": "H₂ [hydrogen]", "series": ["Selective deposition: Ru(EtCp)₂ [bis(ethylcyclopentadienyl)ruthenium], after pyridine, on two surfaces. The first is each member in turn, and the second is methylated amorphous SiO₂ (a model of SiOCH), with 2.8 Si–CH₃ and 1.4 OH per nm²", "Selective deposition: Ru(EtCp)₂ [bis(ethylcyclopentadienyl)ruthenium], after each inhibitor, on two surfaces. The first is bare Mo(110), and the second is methylated amorphous SiO₂ (a model of SiOCH), with 2.8 Si–CH₃ and 1.4 OH per nm²"], "method": "Plane-wave PAW DFT, on periodic slabs. Learned potentials quenched any glass and proposed the poses and paths, and r²SCAN+rVV10 refined the lowest, so it gives the structures, bond lengths and charges. The other functionals' energies are single points on those structures, with hybrids only where the slab has a gap. A lower pose or path may exist, and only a few sorts of first reaction were searched. On a layer those were up to three sorts at what is left of the surface, and one attack on the inhibitor.", "known_errors": "Such calculations failed our test of whether they predict a measured selectivity. A kinetic rule, which we fixed beforehand, turned their energies into a call of growth on one surface, on the other, or with no selectivity. It was right for 22 of 50 published cases (44%), where always saying “no selectivity” is right for 25. Of the 25 selective cases it got 6 and had 3 backwards, and it called 9 of the other 25 selective. Where all the functionals agreed it was right for 19 of 38. On 24 further cases it got 11, as does that same guess. This tests the slabs, the energies and that rule together, and says nothing of any one energy's accuracy. The simpler comparisons of rates that are given here weren't tested themselves, and neither they nor the methods' agreement should be read as a forecast of whether or where a film grows. Each surface is one small, ideal patch, which is taken to stay as it is. A rate is that of the most reactive site that was found, however scarce, so a face with few such sites can seem as reactive as one with many. Steps, grain boundaries, dirt, later reactions, the precursor's decomposition in the gas and the growth of nuclei are left out, so a ratio of first steps' rates isn't a film's selectivity. This method's transition states missed our check against measurements: r²SCAN+rVV10 put 18 of 19, mostly of small molecules on silicon and metals, lower against the gas than experiments do, and was off by 0.38 eV on average (76% of their mean size, or 3.7 decades in a rate at 250 °C), and rev-vdW-DF2 by 0.30 eV (59%). A second check judged r²SCAN+rVV10's mean errors by pass marks that we fixed beforehand. Its measurements are mostly of small molecules, and its desorptions mostly of weakly bound ones, near 200 K. The 55 free-energy barriers to desorption from metals were 22% off, mostly too high, which passes, but is no better than guessing one value for all (rev-vdW-DF2 was 30% off, mostly too low, and misses). Without Au and Ag r²SCAN+rVV10's error is 32%, which would miss. The 31 on bare oxides and graphite were 18% off, which passes (rev-vdW-DF2 was 29% off, and misses). The 20 prefactors of desorption were 1.5 decades off, mostly too high, which only just passes, but is no better than guessing one value for all. The 16 free-energy barriers to a first reaction on metals were 26% off, mostly too low, which misses (rev-vdW-DF2 was 26% off, mostly too low, and misses). The 14 free-energy barriers to a layer's decomposition on metals were 51% off, mostly too high, which misses, and is no better than guessing one value for all (rev-vdW-DF2 was 50% off, and misses). The worst was four times too high, in a perfect layer that left its fragments no free site, and 3 more layers gave no value. The 10 chances that a precursor reacts at a collision were 4.2 decades off, too high in 8, which misses, and is no better than guessing one value for all (rev-vdW-DF2 was 4.0 decades off, too high in 8, and misses). About half of those references are our estimates from the dose that saturates a face, whereas the calculation is for its best site. The 12 chances that H₂ or CH₄ reacts at a collision with a metal were 1.6 decades off, too high in 12, which passes (rev-vdW-DF2 was 1.0 decades off, too high in 10, and passes). The 43 full layers' densities were 27% off, which misses. On metals the outcome was right for 42 of 43 molecules that react on heating, and 18 of 27 that leave whole, which misses. Another 5 of its slowest cases hadn't ended. No rate was checked for a precursor of Mo, Ru or Hf, on a native oxide, or for any precursor on a layer. The SiOCH slab may not be in its lowest form. ", "definitions": "Energies are electronic ones, in eV, with no zero-point term. A binding energy, a top and a reaction energy count from the surface and the molecule apart, and are negative where they lie lower. A reaction's top is its highest saddle, or what stands in for one, and its products may lie higher still. Its barrier is that top above the whole molecule's bound state, as it's given. No barrier was searched between that state and the gas or a path's start, so the desorption barrier is taken as the binding's size. A reaction's values are those of the site where its path was followed, and its product may lie lower at another. A table of the fastest reaction's rates takes each method's own fastest at each temperature. But on a layer each reaction's way in from the gas was followed too, and gives the top where it's the harder step. A layer's loss counts from the intact layer, with any co-reactant apart. It's that of one of the better-held molecules, so a weaker one may go sooner, and the last ones later. A method that has no value for it is given r²SCAN+rVV10's in the fates. Those and the uptakes are a freshly dosed layer's, before any co-reactant. A star marks what is bound to the surface, and ·H a molecule or ligand that has taken up a hydrogen.", "rates": {"about": "Rates are by transition-state theory, from each named method's energies on r²SCAN+rVV10's structures, with a value for each temperature. The spread is the range of the methods' logarithms. rev-vdW-DF2 and optB88-vdW are close kin, so their agreement shows little. Gases are ideal, with their translation, rigid rotation, symmetry number and spin. Calculated vibrations are r²SCAN+rVV10's harmonic ones, of the whole molecule and of the surface's light atoms that it engages. A small imaginary one counts as real, and any under 50 cm⁻¹ is raised to that. Estimated vibrations come from a rule of ours, which turns a gas's rigid motions into soft vibrations and is fitted to calculated ones, so their prefactors are only typical ones. On 919 calculated states, most of them outside that fit, it misses the free energy's thermal part by 12% on average (about 13-fold in a rate at 280 °C), and by far more with bulky ligands, so it's shifted to match a like calculated state where there is one. For a bulky precursor that is bonded or reacting on an insulator's layer, that shift instead comes from fits of ours to how tightly its structure is held, made on about 4,000 calculated states. With each face left out in turn, they miss those states' thermal part by 5% on average (about threefold in a rate at 250 °C). They're less sure in the most crowded states, and at a top that is no saddle. On a conductor's layer the same fits are used, and are less sure, since they were made on insulators. They're corrected there by half of their mean miss on the clean face, for that precursor or else for others. Every site is taken to cover 0.2 nm², to match the calculated one, to ignore its neighbours and to trap each molecule that strikes it while it's empty. Desorption follows from that by detailed balance. “At once” marks a constant over kT/h, about 10¹³ s⁻¹, where this theory fails and no spread is given. A reaction's rate is how fast an unreacted site is converted for good, if that were its only reaction. A product can fall back until its by-product leaves, or until a further step uses it up, which is assumed to take a second. Only the time that a site spends unreacted is counted, so a rate can exceed that step's. A layer's group that leaves as a molecule counts as lost only once it's in the gas. An H atom that splits off an arriving molecule on a metal is assumed not to return. The rate includes the wait for a molecule, so it can't exceed the collisions, and methods that all reach that limit may still differ on the barrier. Tunnelling, other conformers and a weakly bound molecule's free gliding are left out, so the spread isn't the whole error. These are single steps on an ideal face, and not rates of growth.", "celsius": [150, 250, 350], "pressures_Pa": {"precursor": 10, "inhibitor": 100, "co-reactant": 100}}, "surfaces": {"Mo(110)": {"is": "bare Mo(110)", "work_function_eV": {"r²SCAN+rVV10": 4.74}}, "SiOCH": {"is": "methylated amorphous SiO₂ (a model of SiOCH), with 2.8 Si–CH₃ and 1.4 OH per nm²", "note": "This is one patch of 1.5 nm² of one glass, whose sites differ from each other and from other patches'. It has strained small rings, and hollows about 5 Å deep. Its methyls are all on top, where a real low-k film also has them inside, and often pores.", "slab's_band_edges_from_the_vacuum_eV": {"r²SCAN+rVV10": {"highest_filled": -7.73, "lowest_empty": -1.43}, "HSE06-D3(BJ)": {"highest_filled": -8.57, "lowest_empty": -1.24}}}}, "precursor_on_the_clean_surfaces": {"SiOCH": {"cell": "1.45 nm², 109 atoms before the gas, 1×1 k-points and 540 eV", "whole_molecule": {"held_by": "no bond or hydrogen bond, going by distances", "shortest_distances_Å": {"its C to the face's H": 2.1}, "bader_charge_of_the_bound_molecule_e": 0.03, "binding_energy_eV": {"r²SCAN+rVV10": -0.84, "rev-vdW-DF2": -0.77, "optB88-vdW": -1.1, "HSE06-D3(BJ)": -0.97, "ωB97M-V": -0.9, "spread": "0.33 eV (39%)"}, "vibrations": "calculated", "desorption": {"log10_prefactor_per_second_at_250_C": 17.3, "log10_rate_constant_per_second": {"r²SCAN+rVV10": [8.6, 10.3, 11.4], "rev-vdW-DF2": [9.3, 10.9, 11.9], "optB88-vdW": [5.5, 7.8, 9.3], "HSE06-D3(BJ)": [7.0, 9.0, 10.3], "ωB97M-V": [7.8, 9.6, 10.8], "spread": [3.8, 3.1, 2.6]}}}, "fastest_reaction_by_r²SCAN+rVV10_at_250_C": {"equation": "O–H* + Ru(EtCp)₂ → O–Ru(EtCp)* + EtCpH", "doubts": ["Some of these results are doubtful; see the notes after them."], "sort": "exchange of its EtCp with the face's O–H", "lengths_at_its_top_Å": {"O–H, parting": 1.24, "H–C, forming": 1.35, "Ru–O, forming": 2.17}, "reaction_energy_with_the_by_product_in_the_gas_eV": {"r²SCAN+rVV10": 1.98, "rev-vdW-DF2": 1.89, "optB88-vdW": 1.57, "HSE06-D3(BJ)": 1.96, "ωB97M-V": 2.02, "spread": "0.45 eV (23%)"}, "desorption_barrier_of_the_by_product_eV": {"r²SCAN+rVV10": 1.73, "rev-vdW-DF2": 1.62, "optB88-vdW": 1.71, "HSE06-D3(BJ)": 1.57, "ωB97M-V": 1.57, "spread": "0.16 eV (9%)"}, "vibrations": "calculated", "log10_prefactor_per_second_at_250_C": 12.2, "notes_on_the_results": {"doubts": ["A stretch of its way has no located saddle, and a higher one may lie there."]}}, "log10_rate_of_the_fastest_reaction_per_site_per_second": {"r²SCAN+rVV10": [-18.6, -14.5, -11.5], "rev-vdW-DF2": [-17.8, -13.6, -10.9], "optB88-vdW": [-13.9, -10.6, -8.3], "HSE06-D3(BJ)": [-18.7, -14.3, -11.4], "ωB97M-V": [-19.5, -15.1, -12.5], "spread": [5.6, 4.5, 4.2]}}}, "inhibitor_on_the_clean_surfaces": {"Mo(110)": {"cell": "1.12 nm², 64 atoms before the gas, 3×3 k-points and 510 eV", "whole_molecule": {"held_by": "1 bond between its N and the face's Mo and 9 bonds between its C and the face's Mo", "shortest_distances_Å": {"its N to the face's Mo": 2.08, "its C to the face's Mo": 2.2}, "its_most_stretched_bond": "C–N, by 6%", "bader_charge_of_the_bound_molecule_e": -1.15, "binding_energy_eV": {"r²SCAN+rVV10": -3.17, "rev-vdW-DF2": -2.86, "optB88-vdW": -2.65, "spread": "0.52 eV (16%)"}, "vibrations": "calculated", "desorption": {"log10_prefactor_per_second_at_250_C": 18.3, "log10_rate_constant_per_second": {"r²SCAN+rVV10": [-19.7, -12.4, -7.5], "rev-vdW-DF2": [-16.0, -9.4, -5.0], "optB88-vdW": [-13.6, -7.4, -3.3], "spread": [6.1, 5.0, 4.2]}}}, "fastest_reaction_by_r²SCAN+rVV10_at_250_C": {"equation": "pyridine → C₅H₄N* + H*, by C–H scission", "doubts": ["Some of these results are doubtful; see the notes after them."], "sort": "scission of one of its C–H bonds", "lengths_at_its_top_Å": {"C–H, parting": 1.66}, "bader_charge_of_the_gas's_atoms_at_its_end_e": -1.78, "barrier_eV": {"r²SCAN+rVV10": 0.82, "rev-vdW-DF2": 0.76, "optB88-vdW": 0.78, "spread": "0.06 eV (7%)"}, "top_eV": {"r²SCAN+rVV10": -2.35, "rev-vdW-DF2": -2.1, "optB88-vdW": -1.87, "spread": "0.48 eV (20%)"}, "reaction_energy_eV": {"r²SCAN+rVV10": -3.29, "rev-vdW-DF2": -2.95, "optB88-vdW": -2.74, "spread": "0.55 eV (17%)"}, "vibrations": "calculated", "log10_prefactor_per_second_at_250_C": 13.4, "notes_on_the_results": {"doubts": ["By r²SCAN+rVV10 at 250 °C its H could return within a second, so its rate holds only if that H is carried off."]}}, "log10_rate_of_the_fastest_reaction_per_site_per_second": {"r²SCAN+rVV10": [4.9, 5.4, 5.4], "rev-vdW-DF2": [5.3, 5.4, 5.4], "optB88-vdW": [5.2, 5.4, 5.4], "spread": [0.4, 0.0, 0.0]}}, "SiOCH": {"cell": "1.45 nm², 109 atoms before the gas, 1×1 k-points and 540 eV", "whole_molecule": {"held_by": "1 hydrogen bond between its N and the face's H", "shortest_distances_Å": {"its N to the face's H": 1.63}, "bader_charge_of_the_bound_molecule_e": 0.08, "binding_energy_eV": {"r²SCAN+rVV10": -0.84, "rev-vdW-DF2": -0.81, "optB88-vdW": -0.98, "HSE06-D3(BJ)": -0.92, "ωB97M-V": -0.82, "spread": "0.17 eV (20%)"}, "vibrations": "calculated", "desorption": {"log10_prefactor_per_second_at_250_C": 16.6, "log10_rate_constant_per_second": {"r²SCAN+rVV10": [7.7, 9.4, 10.6], "rev-vdW-DF2": [8.1, 9.7, 10.8], "optB88-vdW": [6.1, 8.1, 9.4], "HSE06-D3(BJ)": [6.7, 8.6, 9.9], "ωB97M-V": [8.0, 9.6, 10.7], "spread": [2.0, 1.6, 1.4]}}}, "reactions": "None was found, of the sorts that are searched."}}, "inhibitor_layers": {"Mo(110)": {"form": "a layer of C₅H₄N from pyridine, held by N–Mo and C–Mo bonds (pyridine → C₅H₄N* + ½ H₂)", "molecules_in_the_cell": 7, "molecules_per_nm2": 4.6, "height_Å": 5.1, "bonds_to_the_face": {"C–Mo": {"for_each_molecule": 2.7, "mean_Å": 2.32}, "N–Mo": {"for_each_molecule": 2.3, "mean_Å": 2.28}}, "share_of_the_face_hidden_from_above": 0.93, "widest_opening_from_above_Å": 1.1, "widest_opening_with_one_missing_Å": 1.5, "energy_of_adding_the_first_eV": {"r²SCAN+rVV10": -2.46, "rev-vdW-DF2": -2.28, "optB88-vdW": -2.1, "spread": "0.36 eV (15%)"}, "loss_by_H₂": {"equation": "C₅H₄N* + H₂ → pyridine + H*", "doubts": ["Some of these results are doubtful; see the notes after them."], "top_eV": {"rev-vdW-DF2": 0.14, "optB88-vdW": 0.24}, "reaction_energy_with_the_by_product_in_the_gas_eV": {"r²SCAN+rVV10": 0.96, "rev-vdW-DF2": 0.82, "optB88-vdW": 0.85, "spread": "0.14 eV (15%)"}, "vibrations": "calculated", "log10_rate_per_molecule_per_second": {"r²SCAN+rVV10": [-11.6, -5.9, -2.1], "rev-vdW-DF2": [-7.7, -2.7, 0.4], "optB88-vdW": [-7.2, -2.4]}, "notes_on_the_results": {"doubts": ["Its path passes through a minimum at -1.45 eV in r²SCAN+rVV10, and its rate includes the wait there, with another state's vibrations standing in for that minimum's.", "Its saddle is DFT's version of a proposed path's top, and wasn't joined to the reactants and the product, so a higher one may lie on the way.", "The saddle relaxes back to a split H₂, whose energy is known only in r²SCAN+rVV10. The other methods' rates shift that by their median difference in 35 like losses on this face.", "The layer is crowded, in that its weakest molecule gains 1.4 eV less than a lone one in r²SCAN+rVV10. Any one molecule's loss can relieve that, so a fast loss may only thin the layer."]}}}, "SiOCH": {"no_layer": "No layer was built, since by r²SCAN+rVV10 the whole molecule leaves within a second even at 100 °C, and no reaction that was found would leave a lasting product within an hour at 1 kPa and up to 400 °C."}}, "precursor_on_a_full_layer": {"Mo(110)": {"cell": "1.54 nm², with 158 atoms in the slab and its layer, 2×2 k-points and a cutoff of 510 eV", "whole_molecule": {"held_by": "no bond or hydrogen bond, going by distances", "shortest_distances_Å": {"its Ru to an inhibitor's H": 3.0}, "height_of_its_Ru_above_the_undisturbed_layer's_highest_heavy_atom_Å": 3.0, "bader_charge_of_the_bound_molecule_e": 0.0, "binding_energy_eV": {"r²SCAN+rVV10": -0.78, "rev-vdW-DF2": -0.66, "optB88-vdW": -0.93, "spread": "0.27 eV (35%)"}, "vibrations": "estimated", "desorption": {"log10_prefactor_per_second_at_250_C": 18.2, "log10_rate_constant_per_second": {"r²SCAN+rVV10": [10.3, 11.9, 12.9], "rev-vdW-DF2": [11.6, 12.9, "at once"], "optB88-vdW": [8.4, 10.3, 11.6], "spread": [3.2, 2.6, null]}}}, "fastest_reaction_by_r²SCAN+rVV10_at_250_C": {"equation": "Ru(EtCp)₂ → C₁₄H₁₇Ru* + H*, by C–H scission", "doubts": ["Some of these results are doubtful; see the notes after them."], "sort": "scission of one of its C–H bonds", "lengths_at_its_top_Å": {"C–H, parting": 1.61}, "barrier_eV": {"r²SCAN+rVV10": 2.02, "rev-vdW-DF2": 1.98, "optB88-vdW": 2.09, "spread": "0.11 eV (5%)"}, "reaction_energy_eV": {"r²SCAN+rVV10": 0.72, "rev-vdW-DF2": 0.91, "optB88-vdW": 0.69, "spread": "0.22 eV (31%)"}, "vibrations": "estimated", "log10_prefactor_per_second_at_250_C": 12.8, "notes_on_the_results": {"doubts": ["By r²SCAN+rVV10 at 250 °C its H could return within a second, so its rate holds only if that H is carried off.", "The search moved inhibitors by up to 1.6 Å across the face, and the energies include that. No barrier to those moves was calculated, so the layer may block more than this shows."]}}, "log10_rate_of_the_fastest_reaction_per_site_per_second": {"r²SCAN+rVV10": [-14.4, -12.0, -10.3], "rev-vdW-DF2": [-15.2, -12.6, -10.8], "optB88-vdW": [-13.4, -11.1, -9.6], "spread": [1.8, 1.5, 1.2]}}}, "precursor_on_a_layer_with_one_molecule_missing": {"Mo(110)": {"cell": "1.54 nm², with 148 atoms in the slab and its layer, 2×2 k-points and a cutoff of 510 eV", "not_searched": ["The products of scission of its Ru–EtCp bond didn't keep their bonds as DFT relaxed them."], "whole_molecule": {"held_by": "no bond or hydrogen bond, going by distances", "shortest_distances_Å": {"its Ru to an inhibitor's H": 3.08}, "height_of_its_Ru_above_the_undisturbed_layer's_highest_heavy_atom_Å": 3.2, "bader_charge_of_the_bound_molecule_e": 0.0, "binding_energy_eV": {"r²SCAN+rVV10": -0.86, "rev-vdW-DF2": -0.8, "optB88-vdW": -1.1, "spread": "0.30 eV (35%)"}, "vibrations": "estimated", "desorption": {"log10_prefactor_per_second_at_250_C": 18.2, "log10_rate_constant_per_second": {"r²SCAN+rVV10": [9.3, 11.1, 12.2], "rev-vdW-DF2": [10.0, 11.6, 12.7], "optB88-vdW": [6.5, 8.7, 10.2], "spread": [3.5, 2.9, 2.5]}}}, "fastest_reaction_by_r²SCAN+rVV10_at_250_C": {"equation": "Ru(EtCp)₂ → C₁₄H₁₇Ru* + H*, by C–H scission", "doubts": ["Some of these results are doubtful; see the notes after them."], "sort": "scission of one of its C–H bonds", "lengths_at_its_top_Å": {"C–H, parting": 1.58}, "barrier_eV": {"r²SCAN+rVV10": 1.16, "rev-vdW-DF2": 1.13, "optB88-vdW": 1.18, "spread": "0.05 eV (4%)"}, "reaction_energy_eV": {"r²SCAN+rVV10": -0.8, "rev-vdW-DF2": -0.61, "optB88-vdW": -0.78, "spread": "0.19 eV (24%)"}, "vibrations": "estimated", "log10_prefactor_per_second_at_250_C": 13.0, "notes_on_the_results": {"doubts": ["By r²SCAN+rVV10 at 250 °C its H could return within a second, so its rate holds only if that H is carried off.", "The search moved inhibitors by up to 2.8 Å across the face, and the energies include that. No barrier to those moves was calculated, so the layer may block more than this shows."]}}, "log10_rate_of_the_fastest_reaction_per_site_per_second": {"r²SCAN+rVV10": [-3.1, -2.8, -2.5], "rev-vdW-DF2": [-3.4, -3.0, -2.7], "optB88-vdW": [-0.4, -0.6, -0.7], "spread": [3.0, 2.4, 2.0]}}}, "comparison": {"about": "These are calculated steps on ideal slabs, and no forecast of whether or where a film grows, even where the methods agree. A rule that we built on such steps called 22 of 50 published cases of selective deposition rightly (44%), where always saying “no selectivity” gets 25. What follows comes from the same states as the rates above. The precursor's uptake is how often an empty site gains it for at least a second. Where the bound molecule stays that long, every collision is assumed to count, less any that a calculated saddle before that state turns back. Otherwise it's the collisions times the chance of its likeliest reaction that leaves its central atom there. It has a range where a product can fall back or carry that atom off, or where the whole molecule, if it ignored its neighbours, would fill most sites but leaves within a second, as the further step that uses that state up takes a second or no time. Where r²SCAN+rVV10 has a by-product leave within that second, its calculated exit is the further step, and gives no range. By our own criterion the inhibitor stays where a lone molecule takes the layer's form within 100 s at 100 Pa, and then can't return to the gas within a second. A form that loses an H to a metal, or an acidic one to a bare metallic nitride's N or a metal's adsorbed O (whose hop to the metal is assumed), stays instead unless it's over 0.2 eV uphill in free energy, with that H adsorbed or gone as H₂ at 0.1 Pa, and always where we lack the H's energy. The layer is then taken to be complete, unless heat removes one of its molecules, or takes one over the top of a scission on a metal (other than a β hydrogen's), within a second, which may only thin it, and the precursor then has no rate. Nor has it where a form that wouldn't last crosses such a top, or loses one of two fragments other than H, sooner than it returns to the gas. Otherwise, where no form stays the surface is taken to be clean, though a few molecules may still break there, and where only another form does, whose layer wasn't calculated, the precursor has no rate. A layer is full by our own cut-off on what a further molecule gains, and a missing molecule's site is as it was before the inhibitor came. Further bonds, cross-links and reactions of a molecule's leftover ligands are left out, and only a few sorts of loss were searched. A form that has given off a by-product is assumed not to return, though on a hydroxylated oxide it might, by taking a neighbouring OH's proton.", "the_inhibitor's_fate": {"Mo(110)": {"note": "These leave out its decomposition, which has no calculated rate.", "r²SCAN+rVV10": ["stays unless it decomposes", "stays unless it decomposes", "stays unless it decomposes"], "rev-vdW-DF2": ["stays unless it decomposes", "stays unless it decomposes", "stays unless it decomposes"], "optB88-vdW": ["stays unless it decomposes", "stays unless it decomposes", "stays unless it decomposes"]}, "SiOCH": {"r²SCAN+rVV10": ["doesn't stay", "doesn't stay", "doesn't stay"], "rev-vdW-DF2": ["doesn't stay", "doesn't stay", "doesn't stay"], "optB88-vdW": ["doesn't stay", "doesn't stay", "doesn't stay"], "HSE06-D3(BJ)": ["doesn't stay", "doesn't stay", "doesn't stay"], "ωB97M-V": ["doesn't stay", "doesn't stay", "doesn't stay"]}}, "log10_of_the_precursor's_uptake_on_Mo(110)_over_that_on_SiOCH": {"without the inhibitor": {"r²SCAN+rVV10": ["18.8 to 22.8", 18.6, 15.6], "rev-vdW-DF2": ["19.1 to 22.0", 17.8, 15.0], "optB88-vdW": ["14.4 to 18.1", 14.7, 12.4], "spread": [4.7, 3.9, 3.2]}}, "at_250_C": {"the inhibitor": "By r²SCAN+rVV10, on Mo(110) the inhibitor stays unless it decomposes, and on SiOCH it doesn't stay. On Mo(110) no rate is given for the layer's loss by heat.", "without the inhibitor": "By r²SCAN+rVV10, on Mo(110) the precursor binds by 3.4 eV and stays, and is assumed to be taken up at every collision, which is an upper limit, as any barrier on its way in is left out. On Mo(110) its bound state already has a bond far longer than in the gas, and so is partly reacted. On SiOCH the precursor is taken up by reacting (O–H* + Ru(EtCp)₂ → O–Ru(EtCp)* + EtCpH), at under 10^-10 s⁻¹. On SiOCH part of that reaction's way has no calculated top, so the rate may be too high. Its calculated uptake is at least tenfold faster on Mo(110) by all 3 methods."}}}